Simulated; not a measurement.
{"formula": "BaBPO5", "space_group": "P3_221", "property": "point defect", "of": {"defect": "O vacancy", "site": ["O", "3b", 0.9596, 0, "1/6"]}, "method": {"name": "DD-RSH-CAM supercell at one k-point, with the atoms held where r²SCAN left them after a search in PBEsol, and corrected for its size", "program": "VASP 6.6.1, with our DFT code for the band gap and the permittivities, and pydefect 0.10.1 for the correction", "known_error": "Seven anion vacancies' levels were 0.2 eV from measured ones on average."}, "notes": ["In our tests on nine oxides of Zn, Cd or main-group metals, DD-RSH-CAM's gap was always wider than the measured one, by 0.7 eV on average. So this gap may be too wide, and levels may lie nearer one edge or both than is given.", "The remaining notes are on the crystal's structure and ground state.", "The gap in r²SCAN is typically 20 to 30% too narrow, by our tests."], "caution": "Some of these results are doubtful; see the notes after them.", "values": {"host_band_gap_eV": 9.98, "stable_charges": [2, 0], "further_charges_may_be_stable": true, "transition_levels": [{"charges": "+2/0", "above_valence_band_eV": 5.53, "below_conduction_band_eV": 4.45}]}, "structure": {"cell": {"a": 7.136, "c": 6.996}, "sites": [["Ba", "3a", 0.3939, 0, "2/3"], ["B", "3a", 0.9069, 0, "2/3"], ["P", "3b", 0.3891, 0, "1/6"], ["O", "3b", 0.9596, 0, "1/6"], ["O", "6c", 0.1391, 0.3216, 0.9633], ["O", "6c", 0.1433, 0.5702, 0.7006]], "relaxed_in": "r²SCAN", "starting_structure": "a measured one from the Crystallography Open Database"}, "ground_state": {"method": "r²SCAN", "program": "our DFT code", "energy_above_hull_meV_per_atom": 0, "magnetic_order": "none"}, "notes_on_the_results": {"notes": ["Charges from +2 to 0 were calculated, in a supercell of 72 atoms whose images lie 10.0 Å apart. There, at one mean-value k-point, away from Γ, VASP relaxed nine defect structures with PBEsol, and then, with r²SCAN, the best at each charge that the defect held. A relaxation stops, often at its first step in the second functional, once it is predicted to gain under 4 meV more in the first or 8 meV in the second, and that gain is counted. One that runs out of steps may have up to 50 meV left. The size correction (after Kumagai and Oba) uses a static permittivity of 7.8. Of three sites it is on the one that is lowest at a charge of +2, by 0.19 and 1.57 eV in PBEsol. Its other charges were started only there, and on another site its levels may differ.", "VASP then ran DD-RSH-CAM on three of the defect's structures and on the perfect cell, with the atoms held. Those are the states that were stable in r²SCAN or might become so, and the hybrid hasn't tested any other charge. The valence-band top is the perfect cell's highest level, moved by r²SCAN's step from its k-point to the true top, and the gap of 10.0 eV is DD-RSH-CAM's by our DFT code. DD-RSH-CAM's share of exact exchange falls from 100% at short range to 36% at long range, which is the inverse of the crystal's electronic permittivity, and is half way between at 0.3 Å.", "As the Fermi level rises through the gap, the defect's charge goes from +2 to 0. (+2/0) lies 5.53 eV above the valence-band top and 4.45 eV below the conduction-band bottom. It takes more than one electron at once (negative U), and there the charge +1 lies 0.48 eV higher. No negative state was found to be stable in the gap.", "Counting from the valence-band top, the study from r²SCAN's energies, in HSE06's gap of 7.5 eV, has (+2/0) at 3.60 eV. That puts (+2/0) 3.93 eV below HSE06's conduction-band bottom.", "At a charge of +2, its 2 nearest B (at first 1.44 Å away) move about 0.55 Å outwards. At a charge of 0, its 2 nearest B (at first 1.44 Å away) move about 0.25 Å inwards.", "No run was made at a negative charge, since the search stops where PBEsol shows no level of the defect's own for more electrons, so such a state isn't ruled out."]}, "run_times": {"this_property": ["Our DFT code, r²SCAN DFPT permittivity and Born charges with their ground state (24 atoms, 48 k-points, further k-points of its own for the field's response): 18 s on 16 vCPUs (AMD EPYC).", "Our DFT code, RPA@r²SCAN dielectric matrix at one q-point with its ground state (24 atoms, 9 k-points, 1,287 empty bands, 150 eV screening cutoff): 1.8 min on 16 vCPUs (Intel Xeon).", "Our DFT code, DD-RSH-CAM single point (24 atoms, 18 k-points): 38 s on 16 vCPUs (Intel Xeon 6975P-C).", "Our DFT code, r²SCAN single point (24 atoms, 48 k-points): 18 s on 4 vCPUs (Intel Xeon Platinum 8375C).", "Our DFT code, HSE06 single point (24 atoms, 18 k-points): 37 s on 16 vCPUs (AMD EPYC).", "Our DFT code, r²SCAN single point with band energies (24 atoms, 80 k-points, bands at 4 k-points): 21 s on 4 vCPUs (Intel Xeon 6975P-C).", "Our DFT code, r²SCAN DFPT Γ-point phonons, permittivity and Born charges with their ground state (24 atoms, 48 k-points, further k-points of its own for the field's response): 55 s on 16 vCPUs (AMD EPYC).", "pydefect, finite-size charge corrections, 10 runs: 2 to 3 s each on 4 vCPUs, summing to 23 s.", "Its runs, timed or not, include those on the perfect crystal, and the semilocal search for the defect's structures."]}}